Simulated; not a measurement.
{"formula": "K2NaGaF6", "space_group": "Fm-3m", "property": "effective masses", "method": {"name": "r²SCAN without spin–orbit coupling or phonons, as the bare bands' conductivity masses, averaged over each edge's carriers at 300 K", "program": "The DFT code and BoltzTraP2 26.3.1", "known_error": "We have no test on bands as narrow as its holes', whose masses depend strongly on the functional, and whose real carriers often hop as small polarons, while in our tests the electrons' masses of 12 semiconductors were 8% off HSE06's."}, "notes": ["The distance to the next band is the least at one k-point, among the states within 0.1 eV of the edge.", "The remaining notes are on the crystal's structure and ground state.", "The gap of a halide in r²SCAN is typically 25 to 35% too narrow, by our tests."], "structure": {"cell": {"a": 8.213}, "sites": [["K", "8c", 0.25, 0.25, 0.25], ["Na", "4a", 0, 0, 0], ["Ga", "4b", 0.5, 0.5, 0.5], ["F", "24e", 0.2696, 0, 0]], "relaxed_in": "r²SCAN", "starting_structure": "a calculated one from the Materials Project"}, "values": {"electron_mass_mₑ": 0.56, "electron_density_of_states_mass_mₑ": 0.56, "effective_density_of_conduction_states_at_300_K_per_cm3": 1e+19, "conduction_bottom_at": "Γ", "distance_to_the_next_conduction_band_eV": 3.46, "hole_mass_mₑ": 5.4, "hole_density_of_states_mass_mₑ": 18, "effective_density_of_valence_states_at_300_K_per_cm3": 1.8e+21, "valence_top_at": "Γ", "distance_to_the_next_valence_band_eV": 0.0}, "ground_state": {"method": "r²SCAN", "program": "dft", "energy_above_hull_meV_per_atom": 0, "magnetic_order": "none"}, "notes_on_the_results": {"notes": ["Three bands meet at the valence top, to within 5 meV."]}, "run_times": {"this_property": ["r²SCAN single point with band energies, 3 runs (10 atoms, 4×4×4 k-mesh): from 6 s (bands at 20 k-points) to 11 s (bands at 111 k-points) on 4 vCPUs (AMD EPYC), summing to 25 s.", "r²SCAN single point with band energies, 2 runs (10 atoms, 4×4×4 k-mesh, bands at 320 k-points): 5 to 13 s each on 16 vCPUs (AMD EPYC).", "BoltzTraP2, band interpolation and Boltzmann transport (10 atoms, 9 bands, 153 irreducible k-points): 7 s on 4 vCPUs (Intel Xeon).", "Together these used 6.9 vCPU-minutes."]}}